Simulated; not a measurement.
{"formula": "Rb4Tl3AgCl8", "space_group": "R-3m", "property": "electric field gradients and quadrupole couplings", "method": {"name": "r²SCAN+rVV10", "program": "dft", "known_error": "In our tests on 74 crystals, 83 quadrupole couplings of various elements lay typically 10% from the measured ones, and within 25% four times in five, though small ones can be far off."}, "notes": ["The gradients are for atoms at rest. Vzz is the tensor's principal value of largest size. A coupling is the size of eQVzz/h, for the isotope's tabulated quadrupole moment Q (Stone, IAEA, INDC(NDS)-0833, 2021). A site's number counts its element's sites in the structure's order.", "Spin–orbit coupling is left out, which can move the gradients at and beside Tl. In our tests it moved some heavy elements' by next to nothing, and Bi's in Bi₂Se₃ by over half.", "We haven't compared a gradient at Tl with measurement, so the known error doesn't cover it.", "The remaining notes are on the crystal's structure and ground state.", "r²SCAN+rVV10 puts Cu's and Ag's filled d levels too high, so such a compound's gap is typically 1 to 2 eV too narrow, and can close.", "With spin–orbit coupling a gap in r²SCAN+rVV10 is usually too narrow, so it needn't be nearer the real one than the gap without."], "caution": "Some of these results are doubtful; see the notes after them.", "structure": {"cell": {"a": 9.051, "c": 21.547}, "sites": [["Rb", "3a", 0, 0, 0], ["Rb", "9e", 0.5, 0, 0], ["Tl", "9d", 0.5, 0, 0.5], ["Ag", "3b", 0, 0, 0.5], ["Cl", "6c", 0, 0, 0.2486], ["Cl", "18h", 0.1547, 0.8453, 0.5757]], "relaxed_in": "r²SCAN+rVV10", "starting_structure": "a calculated one from the Alexandria database"}, "values": {"sites": {"Rb1": {"Vzz_1e21_V_per_m2": -0.35, "asymmetry": 0.46, "isotope": "87Rb", "quadrupole_coupling_size_MHz": 1.12, "highest_NQR_line_MHz": 0.581}, "Rb2": {"Vzz_1e21_V_per_m2": 2.26, "asymmetry": 0.95, "isotope": "87Rb", "quadrupole_coupling_size_MHz": 7.29, "highest_NQR_line_MHz": 4.15}, "Tl": {"Vzz_1e21_V_per_m2": 4.12, "asymmetry": 0.78}, "Ag": {"Vzz_1e21_V_per_m2": 0.93, "asymmetry": 0.38}, "Cl1": {"Vzz_1e21_V_per_m2": -0.046, "asymmetry": 0.54, "Vzz_axis": "at 52° to its shortest bond (to Tl)", "isotope": "35Cl", "quadrupole_coupling_size_MHz": 0.09, "highest_NQR_line_MHz": 0.047}, "Cl2": {"Vzz_1e21_V_per_m2": 3.22, "asymmetry": 0.04, "Vzz_axis": "towards a neighbouring Ag", "isotope": "35Cl", "quadrupole_coupling_size_MHz": 6.36, "highest_NQR_line_MHz": 3.18}}}, "ground_state": {"method": "r²SCAN+rVV10", "program": "dft", "energy_above_hull_meV_per_atom": 54, "magnetic_order": "none"}, "notes_on_the_results": {"notes": ["By Löwdin's projections, Cl1's p orbital along the axis of Vzz holds 1.88 electrons, and the two across it 1.87 each on average; Cl2's p orbital along the axis of Vzz holds 1.88 electrons, and the two across it 1.88 each on average. These counts move charge from anions to cations, so they compare only between sites with like neighbours, and to about 0.03 electron. In our tests an imbalance of under 0.2 electron followed the gradient poorly.", "Where the asymmetry is near 1, Vzz's sign and axis say little.", "The remaining notes are on the crystal's structure and ground state.", "The crystal's relaxation began in space group C2/m with 16 atoms in the primitive cell, and ended within 0.03 Å of the higher symmetry of space group R-3m."]}, "run_times": {"this_property": ["r²SCAN+rVV10 single point with electric field gradients (16 atoms, 72 k-points): 7 s on 16 vCPUs (AMD EPYC).", "r²SCAN+rVV10 single point (16 atoms, 72 k-points): 9 s on 16 vCPUs (AMD EPYC).", "Together these used 4.3 vCPU-minutes."]}}